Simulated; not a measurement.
{"material": "amorphous SiO₂/largely crystalline HfO₂ with an oxide layer of 75% Zr and 25% Ge", "family": "dipole layers between amorphous silica and largely crystalline hafnia", "design": {"dopant": "Zr", "codopant": "Ge", "share": 25}, "added_cations_1e14_per_cm2": {"Ge": 1.81, "Zr": 5.44}, "method": "Learned potentials made this structure. NEP89 quenched the two films, and PET-MAD relaxed them, and then, with every mass set to 25 u, melted the middle of the stack at 5000 K, held it at 3200 K for 4.5 ps, cooled it to 1400 K in 9 ps and then to 100 K, and relaxed it. r²SCAN at 500 eV (PAW, Γ point, dipole correction) then relaxed it for up to 12 steps, towards 0.12 eV/Å. Atoms tagged 0 stayed where the potentials put them, and those tagged 2 moved as one body. The undoped stacks' and crystalline oxides' values were calculated beforehand in the DFT code, with the same PAW files. A threshold shift is the vacuum step of a blank, which is the same stack with a layer of HfO₂, less this stack's.", "check_against_measurements": "This method missed its check: for six elements, differences between mean shifts were 0.32 V off, where 0.25 was allowed and predicting no change gives 0.44. That supports a large change's direction, and not its size. The other quantities are unchecked. No measured shift was compared for Ge. No measured shift was compared for Zr.", "limits": "There is no silicon channel, gate metal or fixed charge, and the layer was put at the interface by hand. The potentials have no explicit long-range electrostatics. PET-MAD's energies favour large dipoles more than r²SCAN's do, so it probably exaggerates differences between layers. The slab's free faces can set its gap. The melt's height is fixed by an assumed volume for each oxide, which the added thickness mostly repeats.", "note": "This is one small glass. Its step scatters from glass to glass by 0.6 to 1.2 V, depending on the layer, so only the mean of many is a prediction. A state's shares are as the DFT code divides it among the atoms, and another division would give other shares.", "zero_of_the_shifts": "The blank only adds HfO₂ to HfO₂, which should shift nothing, yet its vacuum step lies 0.26 ± 0.05 V from that of the stack with no layer, for an unknown cause. So the zero of these shifts is unsure by about that much, and those from the blank were mostly more negative than the measured ones. This layer's mean shift is negative from the blank and positive from the stack with no layer, so the calculation doesn't show which way it moves a threshold.", "threshold_shift_of_all_cells_V": {"mean": -0.097, "standard_error": 0.07, "cells": 127, "mean_from_the_stack_with_no_layer": 0.168}, "r2SCAN": {"vacuum_step_hafnia_less_silica_eV": -1.331, "slab_gap_eV": 4.27, "highest_filled_state_shares": {"Si": 0.0, "O": 0.95, "Hf": 0.03, "Zr": 0.02, "Ge": 0.0}, "lowest_empty_state_shares": {"Si": 0.0, "O": 0.4, "Hf": 0.57, "Zr": 0.02, "Ge": 0.0}, "threshold_shift_V": -0.197, "largest_force_left_eV_per_angstrom": 0.107, "dopants": {"Ge": {"effective_coordination_number": 4.44, "oxygen_bond_angstrom": 1.786, "share_of_its_oxygens_on_Si": 0.12, "share_of_its_oxygens_on_Hf": 0.75}, "Zr": {"effective_coordination_number": 4.79, "oxygen_bond_angstrom": 2.046, "share_of_its_oxygens_on_Si": 0.4, "share_of_its_oxygens_on_Hf": 0.52}}, "Si_O_Si_bridges": 41, "oxygens_on_one_Si": 14, "O_O_bonds": 0}, "structure_from_the_learned_potentials": {"cell_angstrom": [10.5, 10.5, 29.0], "elements": "Si O O O O O O O O O Si O Si O O Si Si Si O O O O Si O O O O O Si O O Si O O O Si Si O O O O O O O O Si O Si O O Si Si Si O Si Si Si Si O O Si O O Si O O O Si O O Si O O O Hf Hf Hf O O Hf Hf O O O O Hf O O O Hf O O Hf O O O Hf O O Hf Hf Hf O Hf O O O O Hf O Hf O O O Hf Hf O O O O Hf O Hf O Hf O O O O Hf O O O O O O O Hf O O O O Hf Hf O Zr Zr O O O O O Zr O Zr O Zr O Ge O O O O O O Ge O Zr", "tags": "101111111000101100001001001001001111110001001000101111111000110011000111211211111111222211121212121221211221222221112122212122121222112111211222111111111111111111111111", "positions_angstrom": [[6.327, 4.126, 11.711], [1.604, 3.578, 8.635], [8.795, 1.704, 9.686], [9.905, 4.088, 9.82], [0.178, 0.73, 18.475], [8.173, 9.66, 9.776], [4.998, 1.196, 10.46], [5.439, 4.662, 10.471], [4.694, 9.204, 10.853], [5.848, 6.997, 8.998], [1.526, 3.075, 7.102], [8.261, 9.441, 5.371], [5.005, 1.406, 12.055], [1.726, 1.472, 7.037], [9.64, 8.519, 11.665], [7.924, 8.408, 16.274], [8.939, 3.014, 6.017], [4.393, 4.19, 7.044], [9.164, 0.213, 7.494], [5.529, 4.785, 5.986], [2.731, 0.23, 9.846], [5.599, 0.946, 6.2], [9.341, 0.075, 5.877], [9.183, 4.483, 18.729], [7.541, 5.536, 7.555], [2.897, 3.779, 6.439], [7.751, 3.793, 11.074], [0.413, 10.182, 5.615], [8.28, 0.438, 8.815], [2.15, 7.177, 12.421], [4.138, 5.215, 8.277], [7.196, 8.347, 6.003], [1.321, 5.906, 10.027], [7.033, 8.35, 11.677], [9.852, 2.432, 11.929], [9.027, 2.983, 10.589], [1.48, 9.775, 9.465], [1.071, 2.953, 13.937], [1.435, 9.415, 7.855], [3.192, 10.084, 5.966], [8.231, 4.339, 5.314], [5.9, 2.695, 12.419], [5.116, 2.912, 7.74], [6.744, 0.899, 8.529], [8.348, 7.018, 9.793], [7.1, 5.345, 5.996], [7.702, 2.66, 7.041], [7.386, 6.855, 8.499], [1.768, 8.375, 10.174], [7.171, 6.848, 5.316], [0.999, 4.337, 9.941], [4.813, 5.87, 9.58], [1.865, 7.26, 14.013], [3.576, 1.588, 12.731], [4.292, 10.387, 9.781], [8.352, 8.36, 10.735], [5.634, 8.96, 12.178], [1.708, 10.411, 6.598], [7.702, 8.119, 7.533], [9.097, 1.572, 5.226], [0.36, 3.567, 12.658], [5.07, 5.806, 15.908], [4.488, 10.1, 8.196], [6.295, 1.896, 7.338], [0.256, 0.033, 10.154], [1.081, 0.161, 13.439], [5.653, 8.899, 6.021], [4.717, 10.113, 6.586], [10.487, 3.394, 6.528], [1.433, 3.801, 11.431], [2.221, 7.001, 10.823], [3.754, 6.625, 10.497], [4.651, 5.845, 23.774], [3.859, 5.497, 19.872], [7.457, 3.943, 19.674], [6.09, 9.348, 22.248], [2.345, 1.469, 14.204], [2.629, 8.478, 14.801], [6.229, 9.463, 20.069], [7.363, 0.804, 19.522], [2.804, 7.276, 19.631], [6.702, 5.852, 19.991], [3.428, 0.499, 15.719], [6.188, 2.414, 20.13], [2.209, 5.847, 23.723], [0.839, 2.347, 22.242], [9.902, 9.347, 23.774], [4.975, 0.598, 21.956], [4.942, 7.586, 19.077], [4.269, 1.986, 17.036], [3.268, 1.855, 18.859], [10.224, 7.597, 21.96], [7.434, 3.294, 16.329], [4.976, 7.596, 21.961], [2.955, 2.901, 15.719], [10.225, 4.098, 21.958], [10.367, 9.13, 18.342], [2.209, 2.347, 23.716], [3.949, 3.932, 17.776], [8.756, 4.095, 23.351], [6.093, 2.347, 22.253], [10.075, 2.576, 18.776], [9.902, 5.846, 23.774], [7.454, 7.756, 19.537], [3.4, 9.448, 19.591], [4.975, 4.096, 21.96], [2.251, 0.594, 21.761], [5.729, 0.071, 12.796], [0.84, 5.848, 22.248], [2.209, 9.35, 23.721], [3.503, 4.094, 23.348], [7.46, 2.349, 23.73], [7.503, 4.092, 21.767], [5.876, 2.191, 15.778], [2.666, 3.878, 19.554], [0.128, 5.886, 18.389], [7.503, 0.602, 21.767], [5.599, 0.496, 18.174], [7.502, 7.596, 21.766], [4.65, 9.346, 23.772], [3.503, 0.595, 23.346], [8.125, 2.128, 17.931], [6.09, 5.845, 22.25], [1.231, 3.945, 18.082], [3.504, 7.595, 23.35], [7.46, 9.35, 23.721], [8.521, 9.664, 19.138], [2.253, 4.098, 21.762], [0.87, 9.358, 20.186], [8.754, 7.596, 23.35], [9.904, 2.345, 23.771], [10.224, 0.596, 21.956], [4.425, 8.832, 16.985], [1.287, 5.678, 20.066], [4.651, 2.344, 23.774], [1.144, 2.408, 20.169], [9.48, 8.488, 16.66], [1.967, 0.473, 19.582], [7.46, 5.848, 23.723], [8.453, 0.214, 13.015], [7.06, 7.705, 17.499], [2.252, 7.596, 21.766], [0.84, 9.347, 22.246], [8.756, 0.596, 23.351], [3.012, 6.225, 17.602], [2.401, 4.803, 16.291], [9.58, 5.966, 14.745], [7.806, 4.956, 15.293], [1.73, 9.871, 17.403], [9.314, 7.214, 19.152], [6.496, 4.299, 17.898], [7.881, 7.433, 14.926], [5.062, 5.797, 17.97], [10.01, 4.847, 13.157], [6.137, 6.418, 14.409], [8.47, 2.114, 15.115], [10.175, 10.416, 12.103], [1.221, 7.594, 18.37], [4.914, 9.386, 18.647], [7.309, 9.824, 15.804], [2.388, 5.844, 14.626], [8.818, 2.288, 20.25], [0.236, 5.48, 16.339], [5.242, 7.995, 13.406], [6.321, 5.22, 12.876], [2.94, 9.354, 16.264], [0.279, 7.446, 14.23], [7.298, 0.743, 14.45]]}, "structure_after_r2SCAN": {"cell_angstrom": [10.5, 10.5, 29.0], "elements": "Si O O O O O O O O O Si O Si O O Si Si Si O O O O Si O O O O O Si O O Si O O O Si Si O O O O O O O O Si O Si O O Si Si Si O Si Si Si Si O O Si O O Si O O O Si O O Si O O O Hf Hf Hf O O Hf Hf O O O O Hf O O O Hf O O Hf O O O Hf O O Hf Hf Hf O Hf O O O O Hf O Hf O O O Hf Hf O O O O Hf O Hf O Hf O O O O Hf O O O O O O O Hf O O O O Hf Hf O Zr Zr O O O O O Zr O Zr O Zr O Ge O O O O O O Ge O Zr", "tags": "101111111000101100001001001001001111110001001000101111111000110011000111211211111111222211121212121221211221222221112122212122121222112111211222111111111111111111111111", "positions_angstrom": [[6.28, 4.039, 11.66], [1.604, 3.578, 8.635], [8.817, 1.698, 9.683], [9.868, 4.114, 9.785], [-0.143, 0.329, 18.022], [8.154, 9.662, 9.772], [5.033, 1.139, 10.425], [5.471, 4.608, 10.388], [4.58, 9.168, 10.822], [5.848, 6.997, 8.998], [1.526, 3.075, 7.102], [8.261, 9.441, 5.371], [4.949, 1.327, 12.015], [1.726, 1.472, 7.037], [9.546, 8.55, 11.7], [7.709, 8.213, 15.95], [8.939, 3.014, 6.017], [4.393, 4.19, 7.044], [9.164, 0.213, 7.494], [5.529, 4.785, 5.986], [2.708, 0.304, 9.798], [5.599, 0.946, 6.2], [9.341, 0.075, 5.877], [8.633, 3.975, 17.856], [7.541, 5.536, 7.555], [2.897, 3.779, 6.439], [7.74, 3.708, 11.119], [0.413, 10.182, 5.615], [8.28, 0.438, 8.815], [1.934, 7.044, 12.223], [4.138, 5.215, 8.277], [7.196, 8.347, 6.003], [1.283, 5.964, 9.775], [6.929, 8.34, 11.636], [9.945, 2.468, 11.876], [9.04, 2.983, 10.577], [1.487, 9.805, 9.441], [1.12, 3.161, 13.917], [1.435, 9.415, 7.855], [3.192, 10.084, 5.966], [8.231, 4.339, 5.314], [5.804, 2.64, 12.381], [5.116, 2.912, 7.74], [6.744, 0.899, 8.529], [8.328, 7.019, 9.806], [7.1, 5.345, 5.996], [7.702, 2.66, 7.041], [7.386, 6.855, 8.499], [1.862, 8.415, 10.11], [7.171, 6.848, 5.316], [0.959, 4.398, 9.869], [4.828, 5.852, 9.566], [1.735, 7.239, 13.793], [3.458, 1.48, 12.553], [4.252, 10.377, 9.762], [8.279, 8.368, 10.745], [5.508, 8.893, 12.142], [1.708, 10.411, 6.598], [7.702, 8.119, 7.533], [9.097, 1.572, 5.226], [0.355, 3.677, 12.603], [4.802, 5.443, 15.782], [4.488, 10.1, 8.196], [6.295, 1.896, 7.338], [0.233, 0.013, 10.108], [0.856, 0.303, 13.445], [5.653, 8.899, 6.021], [4.717, 10.113, 6.586], [10.487, 3.394, 6.528], [1.422, 3.976, 11.387], [2.192, 6.975, 10.659], [3.738, 6.551, 10.49], [4.29, 5.434, 23.365], [3.425, 5.214, 19.63], [7.129, 3.457, 19.283], [5.728, 8.937, 21.838], [2.282, 1.508, 14.066], [2.477, 8.565, 14.386], [5.922, 9.101, 19.678], [7.085, 0.371, 19.119], [2.435, 6.967, 19.205], [6.321, 5.374, 19.47], [3.217, 0.465, 15.608], [5.89, 1.969, 19.764], [1.848, 5.436, 23.314], [0.478, 1.936, 21.833], [9.54, 8.936, 23.364], [4.614, 0.187, 21.547], [4.71, 7.232, 18.679], [4.315, 1.948, 16.844], [3.011, 1.511, 18.486], [9.862, 7.186, 21.55], [7.39, 3.222, 16.119], [4.615, 7.185, 21.551], [3.178, 2.886, 15.36], [9.864, 3.687, 21.549], [10.08, 8.764, 17.986], [1.848, 1.936, 23.306], [3.455, 3.7, 17.588], [8.394, 3.684, 22.942], [5.731, 1.936, 21.843], [9.755, 2.154, 18.299], [9.54, 5.435, 23.364], [7.066, 7.355, 19.129], [3.144, 9.078, 19.206], [4.614, 3.685, 21.55], [1.889, 0.184, 21.351], [5.611, -0.012, 12.796], [0.479, 5.437, 21.838], [1.848, 8.94, 23.311], [3.142, 3.683, 22.939], [7.099, 1.938, 23.32], [7.142, 3.681, 21.358], [5.895, 1.982, 15.416], [2.206, 3.555, 19.22], [-0.297, 5.473, 17.967], [7.141, 0.191, 21.358], [5.364, 0.17, 17.823], [7.141, 7.186, 21.357], [4.289, 8.935, 23.362], [3.142, 0.184, 22.936], [7.797, 1.606, 17.609], [5.728, 5.434, 21.84], [0.805, 3.562, 17.681], [3.143, 7.184, 22.94], [7.098, 8.939, 23.311], [8.252, 9.194, 18.814], [1.892, 3.687, 21.352], [0.606, 8.962, 19.763], [8.393, 7.185, 22.941], [9.542, 1.934, 23.362], [9.862, 0.185, 21.546], [4.222, 8.589, 16.566], [0.834, 5.232, 19.659], [4.289, 1.933, 23.365], [0.793, 1.99, 19.747], [9.243, 7.872, 16.34], [1.722, 0.117, 19.124], [7.099, 5.437, 23.313], [8.282, 0.388, 12.719], [6.741, 7.552, 17.086], [1.891, 7.185, 21.356], [0.479, 8.936, 21.837], [8.394, 0.185, 22.941], [2.724, 5.996, 17.323], [2.182, 4.618, 15.897], [9.353, 6.057, 14.532], [7.587, 4.984, 15.23], [1.529, 9.488, 17.133], [8.85, 6.63, 18.822], [5.89, 3.513, 17.585], [7.578, 7.408, 14.52], [4.71, 5.342, 17.806], [9.87, 4.883, 13.009], [5.85, 6.268, 14.341], [8.516, 2.092, 14.987], [10.054, 10.482, 12.02], [0.781, 7.162, 18.008], [4.658, 9.038, 18.249], [7.43, 9.76, 15.646], [2.36, 5.892, 14.441], [8.566, 2.012, 19.864], [0.065, 5.271, 15.945], [5.049, 7.873, 13.296], [6.209, 5.148, 12.806], [2.768, 9.271, 15.932], [0.171, 7.427, 14.083], [7.266, 0.725, 14.341]]}, "run_times": ["melt and quench of 2 cells with the learned potential PET-MAD, 64 runs (168 atoms): 2,061 to 4,903 s each on 4 vCPUs (AMD EPYC, Intel Xeon).", "r²SCAN relaxation, 128 runs (168 atoms): 101 to 600 s each on 16 vCPUs (AMD EPYC, Intel Xeon).", "HSE06 single point, 4 runs (168 atoms): 434 to 776 s each on 16 vCPUs (AMD EPYC, Intel Xeon)."]}